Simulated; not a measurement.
{"formula": "Ag5PTe4Br2", "space_group": "Amm2", "property": "orbital make-up of the electronic states", "method": {"name": "r²SCAN+rVV10, with Löwdin's projections of the states", "program": "our DFT code", "known_error": "In our tests on 61 crystals, our DFT code and VASP agreed within 0.05 eV on a centre and 1 point on a share nine times in ten, but another choice of orbitals often changes a share by 10 to 60% of itself, and typically moves a centre by 0.1 eV, or by 0.3 for an early metal's d and 0.7 for a metal's p."}, "notes": ["Our DFT code projects the states on free atoms' orbitals, made orthogonal by Löwdin's method, and our own script averages over energy, so counts and shares are approximate.", "A shell's centre is the mean energy of the middle 80% of its filled states, over all its element's atoms, and its marks are the means around their 10% and 90% points. Its count includes its share of the bonds, so a formally empty shell has one too.", "Energies are from the valence-band top, and states are counted down to −12 eV, or −17 for P 3p, Te 5s, Te 5p and Br 4p. A shell may have gaps between its marks, so its centre is a mean and needn't be a level. Weight in a distant band can pull a mark far out, and the centre too.", "The shares of the highest filled and the lowest empty state are means over any states that are degenerate with them. Those within 0.3 eV can differ, since a flatter band nearby can outweigh that state.", "The rest of the states lies in shells that aren't named, such as most elements' outer s, or in no orbital, as between the atoms. Most metals' empty p shells aren't projected on, so their neighbours' counts and shares take in part of that weight.", "These states are calculated without spin–orbit coupling, which would split Br 4p and Te 5p.", "The remaining notes are on the crystal's structure and ground state.", "r²SCAN+rVV10 puts Cu's and Ag's filled d levels too high, so such a compound's gap is typically 0.6 to 1.1 eV too narrow, and can close."], "structure": {"cell": {"a": 8.205, "b": 12.367, "c": 6.443}, "sites": [["Ag", "2a", 0, 0, 0], ["Ag", "8f", 0.2644, 0.2036, 0.4693], ["P", "2b", 0.5, 0, 0.08], ["Te", "4c", 0.2475, 0, 0.2883], ["Te", "4e", 0.5, 0.1567, 0.8334], ["Br", "4d", 0, 0.1717, 0.7319]], "relaxed_in": "r²SCAN+rVV10", "starting_structure": "a calculated one from the Open Quantum Materials Database"}, "values": {"filled_shells": {"Ag 4d": {"electrons_per_atom": 9.9, "centre_eV": -3.66, "lower_mark_eV": -4.7, "upper_mark_eV": -2.2}, "P 3p": {"electrons_per_atom": 3.3, "centre_eV": null, "lower_mark_eV": null, "upper_mark_eV": -2.2}, "Te 5s": {"electrons_per_atom": 1.8, "centre_eV": -11.14, "lower_mark_eV": -12.9, "upper_mark_eV": -6.0}, "Te 5p": {"electrons_per_atom": 4.4, "centre_eV": -2.77, "lower_mark_eV": -5.6, "upper_mark_eV": -0.5}, "Br 4p": {"electrons_per_atom": 5.6, "centre_eV": -3.2, "lower_mark_eV": -4.9, "upper_mark_eV": -1.2}}, "shares_within_0.3_eV_of_the_valence_band_top_percent": {"Te 5p": 66, "Ag 4d": 20, "Br 4p": 9, "P 3p": 1, "the rest": 4}, "shares_within_0.3_eV_of_the_conduction_band_bottom_percent": {"Te 5p": 62, "Ag 4d": 7, "Br 4p": 3, "P 3p": 2, "Te 5s": 1, "the rest": 25}, "shares_of_the_highest_filled_state_percent": {"Te 5p": 74, "Ag 4d": 18, "Br 4p": 4, "Te 5s": 1, "the rest": 2}, "shares_of_the_lowest_empty_state_percent": {"Te 5p": 64, "Ag 4d": 8, "Br 4p": 3, "Te 5s": 1, "the rest": 26}}, "ground_state": {"method": "r²SCAN+rVV10", "program": "our DFT code", "energy_above_hull_meV_per_atom": 45, "magnetic_order": "none"}, "notes_on_the_results": {"notes": ["Part of P 3p lies far down, among the s bands, which pull its lower mark down to −11.6 eV, and can pull its centre too, which comes out at −5.41 eV, so neither is given as a value."]}, "run_times": {"this_property": ["Our DFT code, r²SCAN+rVV10 single point with density of states (12 atoms, 100 k-points, 700-point k-mesh for the density of states): 97 s on 16 vCPUs (Intel Xeon)."]}}